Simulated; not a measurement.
{"formula": "Mg(BC4N4)2·2H2O", "space_group": "I-42d", "property": "band gap", "method": {"name": "HSE06, without phonons or spin–orbit coupling, but for the values that name the coupling", "program": "dft"}, "notes": ["Coordinates of k are in the reciprocal axes of the conventional cell."], "values": {"band_gap_eV": 7.3, "gap_type": "indirect, but nearly direct", "valence_top_at": "zone-boundary point k = (1, 0, 0)", "conduction_bottom_at": "Γ", "least_direct_gap_eV": 7.31, "least_direct_gap_at": "Γ", "band_gap_with_spin_orbit_eV": 7.3}, "structure": {"cell": {"a": 12.265, "c": 9.107}, "sites": [["Mg", "4a", 0, 0, 0], ["B", "8d", 0.2882, 0.25, 0.125], ["C", "16e", 0.1395, 0.1976, 0.5], ["C", "16e", 0.1589, 0.7098, 0.3105], ["O", "8c", 0, 0, 0.2222], ["N", "16e", 0.0898, 0.1567, 0.408], ["N", "16e", 0.0962, 0.6471, 0.27], ["H", "16e", 0.0313, 0.0562, 0.2857]], "relaxed_in": "r²SCAN+rVV10", "starting_structure": "a measured one from the Crystallography Open Database"}, "ground_state": {"method": "r²SCAN+rVV10", "program": "dft", "energy_above_hull_meV_per_atom": 460, "band_gap_eV": 5.82, "magnetic_order": "none"}, "notes_on_the_results": {"notes": ["Spin–orbit coupling doesn't change the gap in r²SCAN on this structure, and so is taken not to change HSE06's."], "on_the_method": {"known_error": "In our tests on 19 crystals other than halides to which it gave over 6 eV, HSE06 missed the measured gap, mostly an edge of absorption, by 0.65 eV on average, and was usually too narrow."}}, "run_times": {"this_property": ["HSE06 single point with band energies (50 atoms, 2×2×2 k-mesh, bands at 1 k-point): 37 s on 16 vCPUs (Intel Xeon).", "r²SCAN single point (50 atoms, 3×3×3 k-mesh): 42 s on 4 vCPUs (Intel Xeon).", "r²SCAN single point (50 atoms, 4×4×4 k-mesh): 22 s on 16 vCPUs (Intel Xeon).", "r²SCAN single point with band energies, 2 runs (50 atoms, 3×3×3 k-mesh): 21 s (bands at 7 k-points) and 38 s (bands at 25 k-points) on 16 vCPUs (Intel Xeon).", "r²SCAN+SOC single point with band energies (50 atoms, 3×3×3 k-mesh, with a search for the band edges over many further k-points): 2.1 min on 16 vCPUs (Intel Xeon).", "Together these used 68 vCPU-minutes.", "Of these, the runs added for a study of the band edges with spin–orbit coupling (methods run: r²SCAN, r²SCAN+SOC) used 59 vCPU-minutes.", "A calculation may also rest on runs that weren't added for it."]}}